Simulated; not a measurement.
{"formula": "Bi2O3", "space_group": "P6_3mc", "property": "band gap under pressure", "method": {"name": "r²SCAN, from cells of slightly less and more volume with the shape and atoms relaxed, at 0 K", "program": "dft", "known_error": "In our tests of r²SCAN on nine mostly stiff crystals without moments, the gap's dE/d ln V was on average 1.0 eV from the measured one and its dE/dP 7 meV per GPa, though a soft crystal's error per GPa can be many times that."}, "notes": ["The slopes leave out spin–orbit coupling, which can change them.", "The remaining notes are on the crystal's structure and ground state.", "A real form can lie above another if it is made at high pressure or temperature. DFT can also misrank two forms, as r²SCAN puts rutile above anatase, and hcp Co above bcc.", "The gap in r²SCAN is typically 20 to 30% too narrow, by our tests.", "With spin–orbit coupling a gap in r²SCAN is usually too narrow, so it needn't be nearer the real one than the gap without."], "caution": "Some of these results are doubtful; see the notes after them.", "values": {"gap_slope_with_pressure_meV_per_GPa": null, "gap_slope_with_log_volume_eV": null, "least_direct_gap_slope_with_log_volume_eV": null, "hydrostatic_bulk_modulus_GPa": 80.4}, "measured": ["Measured on Bi2O3 (alpha, monoclinic, P21/c): bulk modulus 85.4 GPa (powder, 300 K, high-pressure synchrotron XRD)."], "structure": {"cell": {"a": 7.692, "c": 5.952}, "sites": [["Bi", "2b", "1/3", "2/3", 0], ["Bi", "6c", 0.1748, 0.8252, 0.504], ["O", "6c", 0.1267, 0.8733, 0.1125], ["O", "6c", 0.4608, 0.5392, 0.7832]], "relaxed_in": "r²SCAN", "starting_structure": "a calculated one from the Materials Project"}, "ground_state": {"method": "r²SCAN", "program": "dft", "energy_above_hull_meV_per_atom": 52, "band_gap_eV": 1.97, "band_gap_with_spin_orbit_eV": 1.82, "magnetic_order": "none"}, "notes_on_the_results": {"notes": ["With 2% less and more volume (steps of 0.02 in ln V), and the shape and atoms relaxed, the pressure changes by +1.74 and −1.48 GPa, which is a bulk modulus of 80.4 GPa. Each 1% of volume changes a by 0.33% and c by 0.33%.", "The r²SCAN gap changes by −9 meV when squeezed and by +20 meV when stretched. Those make no single slope. The squeezed side alone gives a dE/d ln V of 0.43 eV and the stretched side 1.02, and neither counts as a result.", "The least direct gap changes by −51 meV when squeezed and by +66 meV when stretched. Those make no single slope. The squeezed side alone gives a dE/d ln V of 2.54 eV and the stretched side 3.32, and neither counts as a result.", "A small strain leads to a lower energy, so the structure may be unstable, and these results are for it with its symmetry kept.", "The remaining notes are on the crystal's structure and ground state.", "The crystal lies 52 meV per atom above another structure of this formula, a measured one (COD 1526458) in space group P2_1/c."]}, "run_times": {"this_property": ["r²SCAN relaxation in a fixed cell, 5 runs (20 atoms, 175 k-points): from 13 s (1 step) to 30 s (6 steps) on 16 vCPUs (AMD EPYC), summing to 1.9 min.", "r²SCAN single point with band energies, 3 runs (20 atoms, 36 k-points, bands at 29 k-points): 20 to 23 s each on 4 vCPUs (AMD EPYC), summing to 66 s.", "Together these used 35 vCPU-minutes."]}}